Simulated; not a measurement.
{"formula": "CsFeAlH6", "space_group": "P312", "property": "orbital make-up of the electronic states", "method": {"name": "r²SCAN, with Löwdin's projections of the states", "program": "our DFT code", "known_error": "In our tests on 61 crystals, our DFT code and VASP agreed within 0.05 eV on a centre and 1 point on a share nine times in ten, but another choice of orbitals often changes a share by 10 to 60% of itself, and typically moves a centre by 0.1 eV, or by 0.3 for an early metal's d and 0.7 for a metal's p."}, "notes": ["Our DFT code projects the states on free atoms' orbitals, made orthogonal by Löwdin's method, and our own script averages over energy, so counts and shares are approximate.", "A shell's centre is the mean energy of the middle 80% of its filled states, over all its element's atoms, and its marks are the means around their 10% and 90% points. Its count includes its share of the bonds, so a formally empty shell has one too.", "Energies are from the valence-band top, and states are counted down to −12 eV, or −17 for Cs 5p and Al 3p. A shell may have gaps between its marks, so its centre is a mean and needn't be a level. Weight in a distant band can pull a mark far out, and the centre too.", "The shares of the highest filled and the lowest empty state are means over any states that are degenerate with them. Those within 0.3 eV can differ, since a flatter band nearby can outweigh that state.", "The rest of the states lies in shells that aren't named, such as most elements' outer s, or in no orbital, as between the atoms. Most metals' empty p shells aren't projected on, so their neighbours' counts and shares take in part of that weight.", "The empty d shell of Cs isn't projected on, so the other atoms' shares take in part of that weight.", "These states are calculated without spin–orbit coupling, which would split Cs 5p.", "The remaining notes are on the crystal's structure and ground state.", "The gap in r²SCAN is typically 20 to 30% too narrow, by our tests."], "values": {"filled_shells": {"Cs 5p": {"electrons_per_atom": 5.9, "centre_eV": -9.56, "lower_mark_eV": -10.0, "upper_mark_eV": -8.4}, "Fe 3d": {"electrons_per_atom": 7.2, "centre_eV": -0.9, "lower_mark_eV": -4.0, "upper_mark_eV": -0.1}, "Al 3p": {"electrons_per_atom": 1.8, "centre_eV": -4.51, "lower_mark_eV": -7.4, "upper_mark_eV": -2.8}, "H 1s": {"electrons_per_atom": 1.2, "centre_eV": -4.2, "lower_mark_eV": -7.8, "upper_mark_eV": -2.4}}, "shares_within_0.3_eV_of_the_valence_band_top_percent": {"Fe 3d": 90, "H 1s": 7, "Al 3p": 1, "the rest": 3}, "shares_within_0.3_eV_of_the_conduction_band_bottom_percent": {"Fe 3d": 43, "Al 3p": 28, "H 1s": 5, "the rest": 24}, "shares_of_the_highest_filled_state_percent": {"Fe 3d": 92, "H 1s": 6, "Al 3p": 1, "the rest": 1}, "shares_of_the_lowest_empty_state_percent": {"Fe 3d": 34, "Al 3p": 27, "H 1s": 1, "the rest": 38}}, "structure": {"cell": {"a": 4.31, "c": 6.563}, "sites": [["Cs", "1a", 0, 0, 0], ["Fe", "1d", "1/3", "2/3", 0.5], ["Al", "1f", "2/3", "1/3", 0.5], ["H", "6l", 0.0392, 0.3809, 0.3516]], "relaxed_in": "r²SCAN", "starting_structure": "a calculated one from the Alexandria database"}, "ground_state": {"method": "r²SCAN", "program": "our DFT code", "energy_above_hull_meV_per_atom": 0, "magnetic_order": "none"}, "notes_on_the_results": {"notes": ["The highest energy at which Cs 5p holds most of the states is −9.07 eV, with no empty range between that and the next filled states."]}, "run_times": {"this_property": ["Our DFT code, r²SCAN single point with density of states (9 atoms, 196 k-points, 2,025-point k-mesh for the density of states): 8 s on 16 vCPUs (Intel Xeon)."]}}